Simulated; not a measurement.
{"formula": "CaFe2Ge2", "space_group": "C2/m", "property": "relaxed structure and formation energy", "method": {"name": "r²SCAN", "program": "dft", "known_error": "On magnetic metals in our tests, it missed measured formation enthalpies by 0.08 eV per atom and volumes by 2% on average. Its competing phases and elements may have used any of our builds. Put on one zero, their energies agreed within 0.13 meV per atom in nine of ten, but about one magnetic run in fifty ended in another state."}, "notes": ["A learned potential took the relaxation's first steps, and DFT finished it. No distortion of lower symmetry was looked for, except any that an order of spins or orbitals brings, so the crystal may be unstable against one.", "The hull is built from a list of measured and predicted phases of these elements, in the same method. Most of those were relaxed by a learned potential and then loosely by DFT, which in a few left the potential's cell as it was.", "In our tests the cohesive energies of 22 transition metals missed by 0.4 eV per atom on average, and a compound carries its elements' errors in proportion.", "The states at the Fermi level are averaged over about 0.1 eV.", "The formation energy is relative to fcc Ca, ferromagnetic bcc Fe and diamond Ge.", "r²SCAN puts the magnetic metals Cr, Fe and Co too low in energy beside many of their compounds, so one that has been made can seem unstable, most of all where that element is among its competing phases. In our tests, the formation energies of CoSb, Co₂P, Zr₂Co, HfCo₂, FeGe, FeSi and Cr₃Si lay about 0.1 to 0.2 eV per atom above measured ones, but those of Pt's alloys with Cr or Fe (CrPt₃, FePt, FePt₃ and Fe₃Pt) lay about as far below.", "A non-collinear magnetic order, of which none was calculated, may be lower.", "r²SCAN can give a metal moments that are too large, or that the real one lacks, and can choose the wrong order."], "caution": "Some of these results are doubtful; see the notes after them.", "values": {"formation_energy_eV_per_atom": -0.306, "energy_above_hull_meV_per_atom": 48, "cohesive_energy_eV_per_atom": 4.14, "band_gap_eV": 0.0, "states_at_fermi_level_per_eV_per_atom": 0.35, "unenhanced_sommerfeld_coefficient_mJ_per_K2_per_mol_of_atoms": 0.83, "density_g_per_cm3": 5.75, "volume_Å3_per_atom": 17.15, "magnetic_order": "antiferromagnetic", "kind_of_order_is_decided_in_this_method": true, "net_moment_μB_per_formula_unit": 0.0, "dimensions_of_bonding": 3, "is_polar": false, "nearest_neighbours_Å": {"Fe–Ge": 2.44, "Ca–Ge": 3.07}, "neighbours": {"Ca": "8 Ge (4 at 3.07 and 4 at 3.11 Å) and 8 Fe (2 at 3.26, 4 at 3.36 and 2 at 3.50 Å)", "Fe": "4 Ge (3 at 2.44 and 1 at 2.46 Å), 4 Fe (2 at 2.65 and 2 at 2.97 Å) and 4 Ca (1 at 3.26, 2 at 3.36 and 1 at 3.50 Å)", "Ge": "4 Fe (3 at 2.44 and 1 at 2.46 Å), 1 Ge at 2.60 Å and 4 Ca (2 at 3.07 and 2 at 3.11 Å)"}, "shortest_distances_of_other_pairs_Å": {"Ca–Ca": 3.95}, "lowest_mixture_of_other_formulas": [{"formula": "Fe3Ge", "space_group": "Pm-3m", "share_of_atoms": 0.533, "formation_energy_eV_per_atom": -0.075, "structure_is_from": "the Materials Project"}, {"formula": "CaGe", "space_group": "Cmcm", "share_of_atoms": 0.267, "formation_energy_eV_per_atom": -0.757, "structure_is_from": "the Materials Project"}, {"formula": "CaGe2", "space_group": "R-3m", "share_of_atoms": 0.2, "formation_energy_eV_per_atom": -0.56, "structure_is_from": "the Materials Project"}], "energy_above_that_mixture_meV_per_atom": 48}, "structure": {"cell": {"a": 11.473, "b": 3.95, "c": 3.989, "beta": 108.41}, "sites": [["Ca", "2a", 0, 0, 0], ["Fe", "4i", 0.2499, 0, 0.7776], ["Ge", "4i", 0.3804, 0, 0.3991]], "relaxed_in": "r²SCAN", "before_relaxation": {"source": "a calculated one from the Open Quantum Materials Database", "space_group": "I4/mmm", "cell": {"a": 3.936, "c": 10.728}, "sites": [["Ca", "2a", 0, 0, 0], ["Fe", "4d", 0, 0.5, 0.25], ["Ge", "4e", 0, 0, 0.3765]]}}, "notes_on_the_results": {"notes": ["The crystal's relaxation began in space group I4/mmm with 5 atoms in the primitive cell, and didn't keep that symmetry.", "No other structure of this formula was found to lie lower.", "Against the structure on which the magnetic orders were first compared, the lowest one's relaxation strains the crystal by up to 2.3% and shifts atoms by up to 0.11 Å."]}, "run_times": {"relaxation_and_ground_state": ["The learned potential PET-OMat, first guess at the structure, which DFT may not use (5 atoms): 13 s on 4 vCPUs (Intel Xeon).", "r²SCAN single point, 13 runs: from 5 s (5 atoms, 400 k-points, light settings) to 37 s (10 atoms, 486 k-points, spin-polarised) on 4 vCPUs (Intel Xeon), summing to 3.5 min.", "r²SCAN single point, 7 runs (spin-polarised): from 7 s (10 atoms, 288 k-points, light settings) to 1.7 min (20 atoms, 400 k-points) on 16 vCPUs, summing to 3.5 min.", "r²SCAN relaxation, 4 runs (5 atoms, 512 k-points): from 12 s (2 steps) to 26 s (spin-polarised, 7 steps) on 4 vCPUs (Intel Xeon), summing to 78 s.", "r²SCAN relaxation, 4 runs (spin-polarised): from 9 s (10 atoms, 256 k-points, 5 steps) to 36 s (20 atoms, 120 k-points, 8 steps) on 16 vCPUs, summing to 77 s.", "r²SCAN single point with band energies (10 atoms, 800 k-points, bands at 429 k-points, spin-polarised): 50 s on 16 vCPUs (AMD EPYC).", "Together these used 1.8 vCPU-hours."]}}